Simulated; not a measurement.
{"step": "Al(CH3)2Br* → Al(CH3)Br* + CH3*", "face": "Mo(110)", "about": "Part of a network of reactions for the thermal atomic layer deposition of Mo on itself. The slab was cut from the crystal at rev-vdW-DF2's lattice (a = 3.149 Å), and is 6.7 Å thick, with its lowest 50% of atoms held. In rev-vdW-DF2's tests of this slab with Cl, CO and an adatom, a finer k-mesh than the energies' moved an energy of adsorption by up to 0.03 eV (1.5%), a wider cell (where the site was the same) by 0.02 eV (0.8%), and more held layers by 0.02 eV (0.9%), where the percentages are of those energies' mean size. ", "method": "Plane-wave PAW DFT in our DFT code. rev-vdW-DF2 made the structures and vibrations, from starts that learned potentials proposed, and r²SCAN+rVV10, optB88-vdW and RPBE are single points on those structures. optB88-vdW is close kin to rev-vdW-DF2, so their agreement shows little, and RPBE has no dispersion, so it binds large fragments too weakly. A star marks what is adsorbed. Each fragment is alone in its cell on a clean face, where a film that grows is crowded and rough. Energies are electronic, with no zero-point energy unless they say so. The slab is Mo64, with its lowest 32 atoms held, in a cell of 1.12 nm² by 25 Å, with a dipole correction. Its k-mesh is 2×2 shifted for structures and 3×3 for energies, which are extrapolated from a Gaussian smearing of 0.2 eV. Each energy had a search for lower electronic states. rev-vdW-DF2's also tested for a magnet, and the other methods have spin only where it found one. Reactants and products are each at their lowest found, and apart, from runs that aren't among those timed here.", "search": "The learned potential PET-MAD began 36 scans and 80 guesses with the bonds half made, and refined the lowest.", "known_errors": ["Against 9 binding energies of H, O and small molecules on Ru, Rh and Ir, derived from measurements, the mean absolute error was 0.33 eV (29% of the mean size) in rev-vdW-DF2, 0.49 (43%) in r²SCAN+rVV10, 0.33 (29%) in optB88-vdW and 0.29 (25%) in RPBE. In rev-vdW-DF2, all of them were too strong. RPBE's error is mostly that of NH₃ and two alkanes, which it binds too weakly or not at all. In rev-vdW-DF2, 7 differences between them of over 0.2 eV (0.61 on average) were 25% off, and 100% had the right sign. So rev-vdW-DF2 missed our pass mark (0.2 eV and 25%, with differences under 50% off and 85% right in sign). Trends between faces are barely tested. No measured case had a halogen, a precursor or a large ligand, or was on Mo or a compound.", "In all 26 whole reactions that were checked against tabulated enthalpies (of metal halides, carbonyls and RuO₄), all four methods put the way from the gaseous precursor to the film too far uphill, by a mean 1.6 to 1.9 eV a molecule (47% to 57% of the mean size). Their spread doesn't show this error, and how it's shared among the steps is unknown.", "A random 162 steps were searched again on PET-MAD alone, about three times as hard and from another seed. In rev-vdW-DF2 its top was over 0.1 eV lower (about 14% of a typical barrier) in 24, and that much higher in 11. Only 10 of the lower ones were converged saddles that lead to the products, and those were at most 0.5 eV lower.", "As a test of the program alone, VASP made r²SCAN+rVV10 single points on the same structures for 1099 steps of smaller fragments without spin. Its barriers differed from our DFT code's by a mean 0.004 eV (0.6% of their mean size), and by at most 0.03."], "outcome": "Its barrier is unknown, which doesn't show that the step is slow. The search with the potential found no path from these reactants to these products.", "notes": ["Al(CH3)2Br* has no energy, as it relaxed to Al(CH3)2* + Br*."], "notes_on_the_results": {"doubts": ["Al(CH3)Br* is 0.84 eV higher in rev-vdW-DF2 in the lowest pose found with no bond past the usual limit."]}, "run_times": ["a search for a fragment's poses with the learned potential PET-MAD (74 atoms): 656 s on 16 vCPUs (Intel Xeon).", "a search for a step's saddles with the learned potential PET-MAD (74 atoms): 1,690 s on 16 vCPUs (AMD EPYC)."]}